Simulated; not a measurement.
{"series": "Planar faults in AuAl2 (fluorite)", "what_changes": "the fault", "about": "These values are gathered from the members' own records, and the series may have further members that aren't given here. A pair of members is compared in the methods that have both. The methods disagree on it if two put it in opposite orders, each by more than any stated margin, and it's otherwise too close to tell if one is within that margin. Signs are counted likewise. A percentage is null where the mean size is within the margin. Agreement between methods doesn't show that they're right.", "quantities": [{"quantity": "the specific resistance at 300 K, in fΩ m²", "methods_and_checks": ["Plane-wave DFT, of a sharp fault that r²SCAN relaxed. A resistance is from the Landauer transmission, and leaves out the perfect crystals' ballistic one. We found no usable measurement of the resistance of a boundary or fault in such a compound. On elemental metals' clean boundaries this method missed its lab check, as in earlier studies, since real polycrystals resisted up to several times as much. These energies haven't been compared with measurements."], "members": [{"member": "Al-rich antiphase boundary on (1 1 1), with the vector 1/2[1 0 0]", "r²SCAN": 0.615, "PBEsol": 0.573, "LAK": 0.612, "PBEsol+SOC": 0.833}, {"member": "Au-rich antiphase boundary on (1 1 1), with the vector 1/2[1 0 0]", "r²SCAN": 0.954, "PBEsol": 0.855, "LAK": 0.994, "PBEsol+SOC": 1.12}, {"member": "antiphase boundary on (0 0 1), with the vector 1/2[1 0 0]", "r²SCAN": 0.604, "PBEsol": 0.543, "LAK": 0.607, "PBEsol+SOC": 0.646}, {"member": "antiphase boundary on (0 1 1), with the vector 1/2[1 0 0]", "r²SCAN": 0.63, "PBEsol": 0.586, "LAK": 0.638, "PBEsol+SOC": 0.694}], "agreement": {"margin": 0.03, "all methods": {"on_each_member's_sign": {"agree": 4, "disagree": 0}, "on_each_pair's_order": {"agree": 3, "disagree": 0, "too_close_to_tell": 3}}, "PBEsol against r²SCAN": {"on_each_member's_sign": {"agree": 4, "disagree": 0}, "on_each_pair's_order": {"agree": 3, "disagree": 0, "too_close_to_tell": 3}, "mean_difference": -0.0615, "mean_absolute_difference_as_percent_of_the_mean_size": 8.8, "mean_absolute_difference_in_changes_between_members_as_percent_of_their_mean_size": 17.7}, "LAK against r²SCAN": {"on_each_member's_sign": {"agree": 4, "disagree": 0}, "on_each_pair's_order": {"agree": 3, "disagree": 0, "too_close_to_tell": 3}, "mean_difference": 0.012, "mean_absolute_difference_as_percent_of_the_mean_size": 1.9, "mean_absolute_difference_in_changes_between_members_as_percent_of_their_mean_size": 12.6}, "PBEsol+SOC against r²SCAN": {"on_each_member's_sign": {"agree": 4, "disagree": 0}, "on_each_pair's_order": {"agree": 3, "disagree": 0, "too_close_to_tell": 3}, "mean_difference": 0.123, "mean_absolute_difference_as_percent_of_the_mean_size": 17.5, "mean_absolute_difference_in_changes_between_members_as_percent_of_their_mean_size": 59.2}}}, {"quantity": "the energy, in J/m²", "methods_and_checks": ["Plane-wave DFT, of a sharp fault that r²SCAN relaxed. A resistance is from the Landauer transmission, and leaves out the perfect crystals' ballistic one. We found no usable measurement of the resistance of a boundary or fault in such a compound. On elemental metals' clean boundaries this method missed its lab check, as in earlier studies, since real polycrystals resisted up to several times as much. These energies haven't been compared with measurements."], "members": [{"member": "antiphase boundary on (0 0 1), with the vector 1/2[1 0 0]", "r²SCAN": 0.705, "PBEsol": 0.641, "RPBE": 0.618}, {"member": "antiphase boundary on (0 1 1), with the vector 1/2[1 0 0]", "r²SCAN": 0.685, "PBEsol": 0.603, "RPBE": 0.57}], "agreement": {"margin": 0.02, "all methods": {"on_each_member's_sign": {"agree": 2, "disagree": 0}, "on_each_pair's_order": {"agree": 0, "disagree": 0, "too_close_to_tell": 1}}, "PBEsol against r²SCAN": {"on_each_member's_sign": {"agree": 2, "disagree": 0}, "on_each_pair's_order": {"agree": 0, "disagree": 0, "too_close_to_tell": 1}, "mean_difference": -0.073, "mean_absolute_difference_as_percent_of_the_mean_size": 10.5, "mean_absolute_difference_in_changes_between_members_as_percent_of_their_mean_size": null}, "RPBE against r²SCAN": {"on_each_member's_sign": {"agree": 2, "disagree": 0}, "on_each_pair's_order": {"agree": 0, "disagree": 0, "too_close_to_tell": 1}, "mean_difference": -0.101, "mean_absolute_difference_as_percent_of_the_mean_size": 14.5, "mean_absolute_difference_in_changes_between_members_as_percent_of_their_mean_size": null}}}]}